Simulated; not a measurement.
{"material": "amorphous SiO₂/largely crystalline HfO₂ with an oxide layer of 75% Pb and 25% Ce", "family": "dipole layers between amorphous silica and largely crystalline hafnia", "design": {"dopant": "Pb", "codopant": "Ce", "share": 25}, "added_cations_1e14_per_cm2": {"Ce": 1.81, "Pb": 5.44}, "method": "Learned potentials made this structure. NEP89 quenched the two films, and PET-MAD relaxed them, and then, with every mass set to 25 u, melted the middle of the stack at 5000 K, held it at 3200 K for 4.5 ps, cooled it to 1400 K in 9 ps and then to 100 K, and relaxed it. r²SCAN at 500 eV (PAW, Γ point, dipole correction) then relaxed it for up to 12 steps, towards 0.12 eV/Å. Atoms tagged 0 stayed where the potentials put them, and those tagged 2 moved as one body. The undoped stacks' and crystalline oxides' values were calculated beforehand in the DFT code, with the same PAW files. A threshold shift is the vacuum step of a blank, which is the same stack with a layer of HfO₂, less this stack's.", "check_against_measurements": "This method missed its check: for six elements, differences between mean shifts were 0.32 V off, where 0.25 was allowed and predicting no change gives 0.44. That supports a large change's direction, and not its size. The other quantities are unchecked. No measured shift was compared for Ce. No measured shift was compared for Pb.", "limits": "There is no silicon channel, gate metal or fixed charge, and the layer was put at the interface by hand. The potentials have no explicit long-range electrostatics. PET-MAD's energies favour large dipoles more than r²SCAN's do, so it probably exaggerates differences between layers. The slab's free faces can set its gap. The melt's height is fixed by an assumed volume for each oxide, which the added thickness mostly repeats.", "note": "This is one small glass. Its step scatters from glass to glass by 0.6 to 1.2 V, depending on the layer, so only the mean of many is a prediction. A state's shares are as the DFT code divides it among the atoms, and another division would give other shares.", "zero_of_the_shifts": "The blank only adds HfO₂ to HfO₂, which should shift nothing, yet its vacuum step lies 0.26 ± 0.05 V from that of the stack with no layer, for an unknown cause. So the zero of these shifts is unsure by about that much, and those from the blank were mostly more negative than the measured ones.", "threshold_shift_of_all_cells_V": {"mean": -0.707, "standard_error": 0.065, "cells": 122, "mean_from_the_stack_with_no_layer": -0.448}, "r2SCAN": {"vacuum_step_hafnia_less_silica_eV": -0.871, "slab_gap_eV": 1.506, "highest_filled_state_shares": {"O": 0.91, "Si": 0.0, "Hf": 0.04, "Pb": 0.03, "Ce": 0.02}, "lowest_empty_state_shares": {"O": 0.03, "Si": 0.0, "Hf": 0.0, "Pb": 0.0, "Ce": 0.96}, "threshold_shift_V": -0.649, "largest_force_left_eV_per_angstrom": 0.074, "dopants": {"Ce": {"effective_coordination_number": 4.42, "oxygen_bond_angstrom": 2.198, "share_of_its_oxygens_on_Si": 0.3, "share_of_its_oxygens_on_Hf": 0.6}, "Pb": {"effective_coordination_number": 2.98, "oxygen_bond_angstrom": 2.292, "share_of_its_oxygens_on_Si": 0.36, "share_of_its_oxygens_on_Hf": 0.57}}, "Si_O_Si_bridges": 41, "oxygens_on_one_Si": 14, "O_O_bonds": 0}, "structure_from_the_learned_potentials": {"cell_angstrom": [10.5, 10.5, 30.0], "elements": "O Si O Si O O O Si O O Si Si O O Si Si O Si O Si O O O O O O Si O O Si Si O Si O O O O O O O O O Si O Si Si Si Si O O O O O O O O Si Si O O O O Si Si O O Si O O O O Si O O Hf O Hf O O O O O O O Hf Hf O Hf O O O O O O O O O O O Hf O Hf O O O Hf Hf O Hf O Hf O O O O Hf O O O O O Hf Hf Hf O Hf O Hf O O O O O Hf Hf O Hf Hf Hf O Hf O Hf O Pb O O O Pb O Ce Ce O O O Pb Pb O Pb O O Pb", "tags": "100110101110011100010110001110011100100000011001011110001000101100111110121121111111111222122111222222212111222122212121222111112221211222211122111111111111111111", "positions_angstrom": [[7.577, 10.408, 10.573], [8.084, 5.656, 6.738], [2.458, 1.23, 7.935], [2.065, 2.233, 11.071], [4.111, 6.345, 10.121], [4.621, 7.228, 5.644], [2.441, 3.28, 9.924], [8.967, 0.831, 7.323], [1.296, 2.571, 20.884], [6.362, 8.166, 10.794], [5.194, 1.978, 11.517], [7.81, 8.662, 6.94], [7.625, 8.585, 8.573], [8.397, 6.482, 10.802], [1.072, 3.736, 19.734], [6.732, 9.313, 9.717], [8.011, 5.58, 8.367], [2.859, 3.557, 5.906], [8.404, 7.239, 6.412], [7.351, 7.267, 11.74], [5.014, 1.647, 7.381], [8.243, 8.192, 12.719], [0.855, 2.91, 11.924], [6.356, 9.006, 6.308], [0.539, 3.223, 8.103], [4.599, 8.04, 8.107], [8.772, 0.38, 11.537], [9.595, 4.276, 10.237], [6.515, 6.249, 12.667], [5.016, 5.669, 6.058], [3.93, 6.607, 8.533], [10.044, 9.994, 11.05], [1.231, 7.37, 9.357], [3.346, 5.825, 12.681], [9.648, 1.973, 6.374], [4.716, 5.544, 7.636], [1.459, 0.914, 10.306], [10.43, 6.488, 9.091], [6.643, 5.344, 5.974], [5.637, 10.237, 8.897], [2.336, 6.854, 8.291], [2.965, 3.714, 7.517], [6.07, 1.26, 8.528], [8.973, 1.961, 11.25], [3.257, 6.837, 11.432], [10.417, 3.417, 6.584], [4.815, 8.59, 6.578], [2.255, 5.459, 17.794], [9.85, 0.458, 8.617], [7.074, 9.588, 14.667], [9.66, 8.77, 14.911], [5.717, 3.328, 12.219], [1.72, 7.079, 10.882], [3.967, 4.629, 5.311], [7.546, 1.38, 7.881], [0.984, 8.976, 9.183], [8.5, 9.256, 13.923], [3.644, 0.997, 6.793], [3.87, 9.921, 6.362], [9.304, 4.615, 6.354], [5.639, 0.694, 12.402], [1.226, 3.705, 5.602], [9.096, 5.696, 9.594], [9.775, 3.329, 11.541], [8.76, 9.914, 6.535], [3.258, 1.998, 5.546], [0.357, 10.348, 9.708], [8.761, 0.174, 13.13], [5.687, 2.038, 9.937], [9.247, 4.092, 12.863], [7.503, 0.976, 17.039], [2.073, 2.758, 8.469], [0.67, 5.688, 17.505], [3.018, 9.107, 22.868], [6.439, 4.708, 19.707], [2.305, 4.028, 18.668], [1.266, 7.993, 23.153], [1.377, 7.755, 20.951], [9.628, 5.857, 15.59], [3.542, 0.297, 14.246], [2.751, 6.742, 18.711], [6.25, 6.698, 19.275], [4.748, 2.254, 21.012], [5.088, 9.821, 16.123], [3.233, 6.319, 20.661], [6.4, 8.39, 20.33], [4.558, 7.775, 21.05], [10.017, 0.08, 24.256], [8.266, 4.178, 24.682], [4.764, 4.177, 24.689], [8.402, 5.211, 19.985], [8.268, 1.372, 24.631], [1.269, 9.432, 24.68], [8.308, 0.21, 20.143], [8.265, 7.889, 21.061], [5.362, 10.266, 20.771], [10.016, 9.108, 22.866], [8.265, 9.43, 24.682], [4.766, 6.62, 24.632], [3.018, 5.327, 24.258], [10.014, 1.33, 22.671], [3.018, 0.077, 24.258], [1.263, 6.621, 24.625], [10.058, 7.632, 18.862], [1.262, 1.373, 24.628], [9.856, 1.373, 20.461], [9.937, 7.603, 16.655], [0.933, 5.176, 20.473], [6.517, 0.078, 24.258], [3.019, 3.858, 22.867], [8.265, 2.742, 23.156], [1.068, 8.749, 17.094], [6.512, 3.858, 22.868], [3.018, 1.331, 22.676], [4.767, 9.428, 24.685], [9.735, 6.527, 20.494], [6.511, 6.581, 22.676], [4.611, 4.976, 20.548], [6.514, 9.109, 22.866], [3.125, 9.766, 18.997], [10.016, 6.58, 22.672], [8.265, 7.993, 23.156], [6.515, 5.326, 24.26], [1.312, 8.761, 19.103], [3.21, 5.364, 16.512], [9.947, 4.149, 16.8], [6.568, 2.635, 19.026], [6.673, 1.337, 20.551], [1.269, 4.179, 24.682], [3.018, 6.581, 22.674], [4.77, 1.371, 24.634], [6.591, 2.227, 14.664], [8.268, 6.619, 24.626], [5.543, 0.55, 14.426], [6.519, 2.703, 16.929], [10.018, 3.856, 22.867], [4.766, 7.99, 23.157], [1.268, 2.742, 23.154], [10.017, 5.327, 24.255], [5.962, 4.6, 17.763], [6.94, 9.63, 16.902], [0.661, 3.515, 15.484], [4.766, 2.74, 23.158], [6.515, 1.332, 22.674], [5.453, 6.605, 17.157], [10.323, 3.062, 18.87], [3.481, 1.839, 11.727], [3.753, 8.283, 12.036], [0.519, 5.182, 13.934], [6.232, 9.303, 18.647], [7.041, 4.112, 13.745], [3.39, 0.64, 20.55], [4.654, 2.06, 16.28], [8.042, 7.969, 16.94], [0.727, 10.498, 19.926], [3.071, 0.204, 16.598], [4.785, 6.997, 13.944], [8.117, 3.716, 16.224], [2.36, 9.866, 12.701], [5.504, 4.881, 14.911], [8.269, 2.584, 21.111], [3.533, 3.635, 15.037]]}, "structure_after_r2SCAN": {"cell_angstrom": [10.5, 10.5, 30.0], "elements": "O Si O Si O O O Si O O Si Si O O Si Si O Si O Si O O O O O O Si O O Si Si O Si O O O O O O O O O Si O Si Si Si Si O O O O O O O O Si Si O O O O Si Si O O Si O O O O Si O O Hf O Hf O O O O O O O Hf Hf O Hf O O O O O O O O O O O Hf O Hf O O O Hf Hf O Hf O Hf O O O O Hf O O O O O Hf Hf Hf O Hf O Hf O O O O O Hf Hf O Hf Hf Hf O Hf O Hf O Pb O O O Pb O Ce Ce O O O Pb Pb O Pb O O Pb", "tags": "100110101110011100010110001110011100100000011001011110001000101100111110121121111111111222122111222222212111222122212121222111112221211222211122111111111111111111", "positions_angstrom": [[7.554, 10.352, 10.578], [8.084, 5.656, 6.738], [2.458, 1.23, 7.935], [2.032, 2.248, 11.115], [4.089, 6.362, 10.125], [4.621, 7.228, 5.644], [2.361, 3.275, 9.93], [8.967, 0.831, 7.323], [0.528, 2.547, 20.872], [6.275, 8.098, 10.737], [5.157, 1.998, 11.45], [7.81, 8.662, 6.94], [7.625, 8.585, 8.573], [8.387, 6.509, 10.806], [0.366, 3.751, 19.743], [6.7, 9.28, 9.714], [8.011, 5.58, 8.367], [2.859, 3.557, 5.906], [8.404, 7.239, 6.412], [7.248, 7.202, 11.712], [5.014, 1.647, 7.381], [8.02, 8.206, 12.71], [0.784, 2.908, 11.938], [6.356, 9.006, 6.308], [0.539, 3.223, 8.103], [4.599, 8.04, 8.107], [8.731, 0.344, 11.544], [9.559, 4.281, 10.269], [6.455, 6.143, 12.637], [5.016, 5.669, 6.058], [3.93, 6.607, 8.533], [10.02, 9.973, 11.061], [1.225, 7.371, 9.347], [3.302, 5.833, 12.663], [9.648, 1.973, 6.374], [4.716, 5.544, 7.636], [1.481, 0.864, 10.392], [10.43, 6.488, 9.091], [6.643, 5.344, 5.974], [5.637, 10.237, 8.897], [2.336, 6.854, 8.291], [2.965, 3.714, 7.517], [6.07, 1.26, 8.528], [8.944, 1.916, 11.229], [3.209, 6.849, 11.424], [10.417, 3.417, 6.584], [4.815, 8.59, 6.578], [1.701, 5.47, 17.832], [9.85, 0.458, 8.617], [6.84, 9.632, 14.66], [9.349, 8.663, 14.933], [5.861, 3.236, 12.206], [1.674, 7.057, 10.873], [3.967, 4.629, 5.311], [7.546, 1.38, 7.881], [0.984, 8.976, 9.183], [8.257, 9.242, 13.93], [3.644, 0.997, 6.793], [3.87, 9.921, 6.362], [9.304, 4.615, 6.354], [5.538, 0.62, 12.209], [1.226, 3.705, 5.602], [9.09, 5.704, 9.607], [9.696, 3.303, 11.561], [8.76, 9.914, 6.535], [3.258, 1.998, 5.546], [0.352, 10.346, 9.724], [8.647, 0.141, 13.142], [5.66, 2.087, 9.885], [9.069, 4.003, 12.881], [6.992, 1.013, 17.289], [2.073, 2.758, 8.469], [0.16, 5.678, 17.332], [2.301, 9.076, 22.911], [5.859, 4.711, 19.769], [1.664, 4.075, 18.755], [0.548, 7.961, 23.197], [0.658, 7.751, 21.009], [8.971, 5.729, 15.542], [3.194, 0.26, 14.078], [2.052, 6.771, 18.79], [5.615, 6.688, 19.356], [4.025, 2.243, 21.077], [4.72, 9.941, 16.017], [2.584, 6.282, 20.712], [5.724, 8.433, 20.341], [3.879, 7.769, 21.082], [9.299, 0.048, 24.3], [7.548, 4.146, 24.726], [4.047, 4.145, 24.733], [7.76, 5.181, 20.175], [7.55, 1.34, 24.674], [0.551, 9.4, 24.723], [7.539, 0.127, 20.265], [7.564, 7.881, 21.098], [4.666, 10.277, 20.663], [9.298, 9.076, 22.91], [7.548, 9.398, 24.725], [4.048, 6.588, 24.676], [2.3, 5.296, 24.302], [9.296, 1.298, 22.715], [2.301, 0.045, 24.302], [0.546, 6.59, 24.668], [9.435, 7.523, 18.86], [0.545, 1.341, 24.672], [9.125, 1.25, 20.567], [9.412, 7.495, 16.68], [0.225, 5.162, 20.522], [5.799, 0.046, 24.302], [2.301, 3.826, 22.911], [7.547, 2.71, 23.2], [0.459, 8.69, 17.146], [5.795, 3.827, 22.912], [2.3, 1.299, 22.72], [4.049, 9.397, 24.729], [9.078, 6.543, 20.571], [5.793, 6.55, 22.72], [3.972, 4.97, 20.543], [5.796, 9.077, 22.91], [2.416, 9.844, 19.006], [9.298, 6.548, 22.715], [7.547, 7.961, 23.199], [5.797, 5.295, 24.304], [0.665, 8.709, 19.121], [2.787, 5.36, 16.658], [9.414, 4.045, 16.749], [5.815, 2.661, 19.115], [5.953, 1.354, 20.613], [0.552, 4.148, 24.725], [2.3, 6.549, 22.718], [4.052, 1.34, 24.678], [5.72, 2.127, 14.813], [7.55, 6.587, 24.669], [5.205, 0.377, 14.164], [5.935, 2.684, 17.027], [9.3, 3.824, 22.91], [4.049, 7.959, 23.201], [0.55, 2.71, 23.198], [9.3, 5.296, 24.299], [5.823, 4.668, 17.748], [6.487, 9.685, 16.918], [0.212, 3.457, 15.502], [4.048, 2.709, 23.202], [5.797, 1.301, 22.718], [5.107, 6.672, 17.204], [9.679, 3.169, 18.756], [3.49, 2.03, 11.748], [3.611, 8.324, 12.036], [0.13, 5.209, 14.06], [5.599, 9.151, 18.536], [6.841, 4.029, 13.908], [2.668, 0.687, 20.54], [3.936, 2.294, 16.792], [7.52, 7.964, 16.896], [-0.018, 10.428, 19.959], [2.71, 0.292, 16.527], [4.75, 6.941, 13.924], [7.649, 3.439, 16.043], [1.926, 9.524, 12.84], [5.205, 4.864, 14.912], [7.584, 2.549, 21.14], [3.155, 3.665, 15.169]]}, "run_times": ["melt and quench of 2 cells with the learned potential PET-MAD, 64 runs (162 atoms): 2,190 to 7,304 s each on 4 vCPUs (AMD EPYC, Intel Xeon).", "r²SCAN relaxation, 128 runs (162 atoms): 320 to 14,587 s each on 16 vCPUs (AMD EPYC, Intel Xeon).", "HSE06 single point, 3 runs (162 atoms): 591 to 923 s each on 16 vCPUs (AMD EPYC)."]}